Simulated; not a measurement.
{"formula": "YCo2SiP", "space_group": "I4mm", "property": "magnetocrystalline anisotropy and orbital moments", "method": {"name": "r²SCAN with spin–orbit coupling, in the projected form, by second variation, summed by tetrahedra, without the spins' canting", "program": "dft", "known_error": "On 20 ferromagnetic metals in our tests, given their measured structures and orders, it had the measured easy direction for 16 and the anisotropy constant within a factor of two for 10, but another order can reverse its sign. r²SCAN has no unique form for spins that can tilt. On 60 random magnets with small cells, in the DFT code but with smearing, older PAW data and coarser k-meshes, the spin–orbit part in its multicollinear form, which we trust less, differed from the projected form's by a median of 21%, and had the other sign for 6."}, "notes": ["The anisotropy is for 0 K, and includes the dipolar energy. We haven't tested the orbital moments against measurements.", "The remaining notes are on the crystal's structure and ground state.", "r²SCAN puts the magnetic metals Cr, Fe and Co too low in energy beside many of their compounds, so one that has been made can seem unstable, most of all where that element is among its competing phases.", "r²SCAN can give a metal moments that are too large, or that the real one lacks, and can choose the wrong order."], "values": {"anisotropy_constant_MJ_per_m3": -0.46, "anisotropy_energy_meV_per_magnetic_atom": -0.1, "easy_plane_at_right_angles_to": "c", "direction_is_clear_of_the_k_point_error": true, "field_that_turns_it_out_of_the_plane_T": 5.4, "spin_magnetisation_T": 0.22, "orbital_moments_μB": {"spins along c": {"Y": -0.004, "Co": 0.024}, "spins along a": {"Y": -0.005, "Co": 0.017}}}, "structure": {"cell": {"a": 3.881, "c": 9.376}, "sites": [["Y", "2a", 0, 0, 0], ["Co", "4b", 0, 0.5, 0.2459], ["Si", "2a", 0, 0, 0.3689], ["P", "2a", 0, 0, 0.6295]], "relaxed_in": "r²SCAN", "starting_structure": "a calculated one from the Open Quantum Materials Database"}, "ground_state": {"method": "r²SCAN", "program": "dft", "energy_above_hull_meV_per_atom": 16, "magnetic_order": "ferromagnetic"}, "notes_on_the_results": {"notes": ["Spin–orbit coupling is added to the collinear state by second variation. In r²SCAN the spin moments within atomic spheres are Co 0.73 μB.", "The spins lie in the plane at right angles to c. Along c they cost 0.102 meV per magnetic atom more, so K = −0.46 MJ/m³.", "In meV per magnetic atom, the energy along a less that along c is made of −0.099 from spin–orbit coupling in second variation with smearing, +0.000 from removing the smearing and −0.003 from the dipolar fields between the atoms (without a sample's shape). Half the change in each element's spin–orbit energy is Y −0.011, Co −0.090, Si +0.002, P +0.001. That splits what two elements cause together equally between them, and would add up to the first part if second order were exact.", "Orbital moments are means over a site's atoms, projected on orthogonalised (Löwdin) atomic orbitals, in second variation, and positive where parallel to the atom's spin.", "As a magnet it has no easy axis, and so no magnetic hardness.", "The dipolar part is summed over the spin density of the run without spin–orbit coupling. It leaves out each atom's field on itself, taking an atom to be all the points that lie nearest to it.", "In its projected form, r²SCAN sees the spin density only along the direction that is being tested, so a tilt of the spins away from that direction has no exchange field. Symmetry lets the spins cant when they lie along some of these directions. The projected form leaves out the energy of that canting, which can exceed the whole anisotropy, and reverse its sign.", "The finest k-mesh has 4,096 points. The directions' energies are summed on it by tetrahedra, which have no smearing but converge more slowly with the k-mesh. The density, the spin and orbital moments and the elements' shares have a Gaussian smearing of 0.1 eV. The PAW data and the cutoff, of 561 eV, are the defaults of the DFT code."]}, "run_times": {"this_property": ["r²SCAN single point (5 atoms, 512 k-points, spin-polarised): 27 s on 4 vCPUs (Intel Xeon).", "NumPy and SciPy, dipolar sum over the spin density: 4 s on 4 vCPUs (Intel Xeon).", "r²SCAN single point with force-theorem magnetic anisotropy, continued from the converged state, 2 runs (5 atoms, 512 k-points, spin-polarised): 59 s and 2.8 min (4,096-point k-mesh for the non-self-consistent bands) on 4 vCPUs (Intel Xeon).", "Together these used 17 vCPU-minutes."]}}